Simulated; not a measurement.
{"series": "Responses to fields and strains: Fluorite oxides with 2 Dy on cation sites and 1 anion vacancy, in a cell of 32 formula units, stress-free", "what_changes": "the host", "about": "These values are gathered from the members' own records, and the series may have further members that aren't given here. A pair of members is compared in the methods that have both. The methods disagree on it if two put it in opposite orders, each by more than any stated margin, and it's otherwise too close to tell if one is within that margin. Signs are counted likewise. A percentage is null where the mean size is within the margin. Agreement between methods doesn't show that they're right.", "quantities": [{"quantity": "the polar phase's mean static permittivity", "methods_and_checks": ["DFT, for one domain at 0 K, from structures that the learned potential PET-MAD proposed. Each functional has its own relaxations. Against measurements, the static permittivity of stress-free cells in r²SCAN+rVV10 had errors of −31 to +145% (8 values) in HfO2 and its alloys and −11 to +27% (6 values) in ZrO2 and its alloys."], "members": [{"member": "Hf0.5Zr0.5O2", "r²SCAN+rVV10": 22.9, "r²SCAN": 23.7, "PBEsol": 24.2, "LDA": 22.9, "HSE06": 22.8}, {"member": "HfO2", "r²SCAN+rVV10": 21.1, "r²SCAN": 21.8, "PBEsol": 22.4, "LDA": 21.2, "HSE06": 21.0}, {"member": "ZrO2", "r²SCAN+rVV10": 25.3, "r²SCAN": 26.1, "PBEsol": 26.6, "LDA": 25.1, "HSE06": 25.1}], "agreement": {"margin": 0.3, "all methods": {"on_each_member's_sign": {"agree": 3, "disagree": 0}, "on_each_pair's_order": {"agree": 3, "disagree": 0}}, "r²SCAN against r²SCAN+rVV10": {"on_each_member's_sign": {"agree": 3, "disagree": 0}, "on_each_pair's_order": {"agree": 3, "disagree": 0}, "mean_difference": 0.767, "mean_absolute_difference_as_percent_of_the_mean_size": 3.3, "mean_absolute_difference_in_changes_between_members_as_percent_of_their_mean_size": 2.4}, "PBEsol against r²SCAN+rVV10": {"on_each_member's_sign": {"agree": 3, "disagree": 0}, "on_each_pair's_order": {"agree": 3, "disagree": 0}, "mean_difference": 1.3, "mean_absolute_difference_as_percent_of_the_mean_size": 5.6, "mean_absolute_difference_in_changes_between_members_as_percent_of_their_mean_size": 0.0}, "LDA against r²SCAN+rVV10": {"on_each_member's_sign": {"agree": 3, "disagree": 0}, "on_each_pair's_order": {"agree": 3, "disagree": 0}, "mean_difference": -0.0333, "mean_absolute_difference_as_percent_of_the_mean_size": 0.4, "mean_absolute_difference_in_changes_between_members_as_percent_of_their_mean_size": 7.1}, "HSE06 against r²SCAN+rVV10": {"on_each_member's_sign": {"agree": 3, "disagree": 0}, "on_each_pair's_order": {"agree": 3, "disagree": 0}, "mean_difference": -0.133, "mean_absolute_difference_as_percent_of_the_mean_size": 0.6, "mean_absolute_difference_in_changes_between_members_as_percent_of_their_mean_size": 2.4}}}, {"quantity": "the polar phase's e33, in C/m²", "methods_and_checks": ["DFT, for one domain at 0 K, from structures that the learned potential PET-MAD proposed. Each functional has its own relaxations. Signs are for an axis along the polarisation, as counted from the fluorite structure. This quantity wasn't checked against measurements in HfO2 or ZrO2."], "members": [{"member": "Hf0.5Zr0.5O2", "r²SCAN+rVV10": -1.46, "r²SCAN": -1.28, "PBEsol": -1.35, "LDA": -1.54, "HSE06": -1.22}, {"member": "HfO2", "r²SCAN+rVV10": -1.37, "r²SCAN": -1.24, "PBEsol": -1.29, "LDA": -1.42, "HSE06": -1.23}, {"member": "ZrO2", "r²SCAN+rVV10": -1.55, "r²SCAN": -1.34, "PBEsol": -1.42, "LDA": -1.66, "HSE06": -1.24}], "agreement": {"margin": 0.015, "all methods": {"on_each_member's_sign": {"agree": 3, "disagree": 0}, "on_each_pair's_order": {"agree": 1, "disagree": 0, "too_close_to_tell": 2}}, "r²SCAN against r²SCAN+rVV10": {"on_each_member's_sign": {"agree": 3, "disagree": 0}, "on_each_pair's_order": {"agree": 3, "disagree": 0}, "mean_difference": 0.173, "mean_absolute_difference_as_percent_of_the_mean_size": 11.9, "mean_absolute_difference_in_changes_between_members_as_percent_of_their_mean_size": 44.4}, "PBEsol against r²SCAN+rVV10": {"on_each_member's_sign": {"agree": 3, "disagree": 0}, "on_each_pair's_order": {"agree": 3, "disagree": 0}, "mean_difference": 0.107, "mean_absolute_difference_as_percent_of_the_mean_size": 7.3, "mean_absolute_difference_in_changes_between_members_as_percent_of_their_mean_size": 27.8}, "LDA against r²SCAN+rVV10": {"on_each_member's_sign": {"agree": 3, "disagree": 0}, "on_each_pair's_order": {"agree": 3, "disagree": 0}, "mean_difference": -0.08, "mean_absolute_difference_as_percent_of_the_mean_size": 5.5, "mean_absolute_difference_in_changes_between_members_as_percent_of_their_mean_size": 33.3}, "HSE06 against r²SCAN+rVV10": {"on_each_member's_sign": {"agree": 3, "disagree": 0}, "on_each_pair's_order": {"agree": 1, "disagree": 0, "too_close_to_tell": 2}, "mean_difference": 0.23, "mean_absolute_difference_as_percent_of_the_mean_size": 15.8, "mean_absolute_difference_in_changes_between_members_as_percent_of_their_mean_size": 94.4}}}, {"quantity": "the polar phase's d33 with its plane clamped, in pm/V", "methods_and_checks": ["DFT, for one domain at 0 K, from structures that the learned potential PET-MAD proposed. Each functional has its own relaxations. Signs are for an axis along the polarisation, as counted from the fluorite structure. This quantity wasn't checked against measurements in HfO2 or ZrO2."], "members": [{"member": "Hf0.5Zr0.5O2", "r²SCAN+rVV10": -3.93, "r²SCAN": -3.4, "PBEsol": -3.74, "LDA": -4.14, "HSE06": -3.15}, {"member": "HfO2", "r²SCAN+rVV10": -3.54, "r²SCAN": -3.17, "PBEsol": -3.45, "LDA": -3.68, "HSE06": -3.1}, {"member": "ZrO2", "r²SCAN+rVV10": -4.25, "r²SCAN": -3.63, "PBEsol": -4.01, "LDA": -4.52, "HSE06": -3.23}], "agreement": {"margin": 0.05, "all methods": {"on_each_member's_sign": {"agree": 3, "disagree": 0}, "on_each_pair's_order": {"agree": 2, "disagree": 0, "too_close_to_tell": 1}}, "r²SCAN against r²SCAN+rVV10": {"on_each_member's_sign": {"agree": 3, "disagree": 0}, "on_each_pair's_order": {"agree": 3, "disagree": 0}, "mean_difference": 0.507, "mean_absolute_difference_as_percent_of_the_mean_size": 13.0, "mean_absolute_difference_in_changes_between_members_as_percent_of_their_mean_size": 35.2}, "PBEsol against r²SCAN+rVV10": {"on_each_member's_sign": {"agree": 3, "disagree": 0}, "on_each_pair's_order": {"agree": 3, "disagree": 0}, "mean_difference": 0.173, "mean_absolute_difference_as_percent_of_the_mean_size": 4.4, "mean_absolute_difference_in_changes_between_members_as_percent_of_their_mean_size": 21.1}, "LDA against r²SCAN+rVV10": {"on_each_member's_sign": {"agree": 3, "disagree": 0}, "on_each_pair's_order": {"agree": 3, "disagree": 0}, "mean_difference": -0.207, "mean_absolute_difference_as_percent_of_the_mean_size": 5.3, "mean_absolute_difference_in_changes_between_members_as_percent_of_their_mean_size": 18.3}, "HSE06 against r²SCAN+rVV10": {"on_each_member's_sign": {"agree": 3, "disagree": 0}, "on_each_pair's_order": {"agree": 2, "disagree": 0, "too_close_to_tell": 1}, "mean_difference": 0.747, "mean_absolute_difference_as_percent_of_the_mean_size": 19.1, "mean_absolute_difference_in_changes_between_members_as_percent_of_their_mean_size": 81.7}}}, {"quantity": "the tetragonal phase's mean static permittivity", "methods_and_checks": ["DFT, for one domain at 0 K, from structures that the learned potential PET-MAD proposed. Each functional has its own relaxations. Against measurements, the static permittivity of stress-free cells in r²SCAN+rVV10 had errors of −31 to +145% (8 values) in HfO2 and its alloys and −11 to +27% (6 values) in ZrO2 and its alloys."], "members": [{"member": "Hf0.5Zr0.5O2", "r²SCAN+rVV10": 46.9, "r²SCAN": 60.6, "PBEsol": 49.4, "LDA": 38.5, "HSE06": 51.2}, {"member": "HfO2", "note": "In r²SCAN and HSE06 the tetragonal cell has distorted with the cell's own period, and only 42 to 57% of the Hf and Zr that could have eight bonds keep them. That can halve its permittivity. The other methods are in a less distorted form. The tetragonal phase's ions don't respond linearly to fields of ±1 MV/cm in r²SCAN+rVV10, so its linear values may hold only for much smaller ones. The tetragonal phase's atoms moved further after its cell was relaxed, which leaves a stress of 1.6 GPa in r²SCAN.", "r²SCAN+rVV10": 60.0, "r²SCAN": 42.6, "PBEsol": 60.8, "LDA": 42.2, "HSE06": 38.3}, {"member": "ZrO2", "r²SCAN+rVV10": 41.2, "r²SCAN": 47.1, "PBEsol": 43.5, "LDA": 35.8, "HSE06": 44.0}], "agreement": {"margin": 0.4, "all methods": {"on_each_member's_sign": {"agree": 3, "disagree": 0}, "on_each_pair's_order": {"agree": 1, "disagree": 2}}, "r²SCAN against r²SCAN+rVV10": {"on_each_member's_sign": {"agree": 3, "disagree": 0}, "on_each_pair's_order": {"agree": 1, "disagree": 2}, "mean_difference": 0.733, "mean_absolute_difference_as_percent_of_the_mean_size": 25.0, "mean_absolute_difference_in_changes_between_members_as_percent_of_their_mean_size": 165.4}, "PBEsol against r²SCAN+rVV10": {"on_each_member's_sign": {"agree": 3, "disagree": 0}, "on_each_pair's_order": {"agree": 3, "disagree": 0}, "mean_difference": 1.87, "mean_absolute_difference_as_percent_of_the_mean_size": 3.8, "mean_absolute_difference_in_changes_between_members_as_percent_of_their_mean_size": 9.0}, "LDA against r²SCAN+rVV10": {"on_each_member's_sign": {"agree": 3, "disagree": 0}, "on_each_pair's_order": {"agree": 3, "disagree": 0}, "mean_difference": -10.5, "mean_absolute_difference_as_percent_of_the_mean_size": 21.3, "mean_absolute_difference_in_changes_between_members_as_percent_of_their_mean_size": 66.0}, "HSE06 against r²SCAN+rVV10": {"on_each_member's_sign": {"agree": 3, "disagree": 0}, "on_each_pair's_order": {"agree": 1, "disagree": 2}, "mean_difference": -4.87, "mean_absolute_difference_as_percent_of_the_mean_size": 19.4, "mean_absolute_difference_in_changes_between_members_as_percent_of_their_mean_size": 138.3}}}, {"quantity": "the monoclinic phase's mean static permittivity", "methods_and_checks": ["DFT, for one domain at 0 K, from structures that the learned potential PET-MAD proposed. Each functional has its own relaxations. Against measurements, the static permittivity of stress-free cells in r²SCAN+rVV10 had errors of −31 to +145% (8 values) in HfO2 and its alloys and −11 to +27% (6 values) in ZrO2 and its alloys."], "members": [{"member": "Hf0.5Zr0.5O2", "r²SCAN+rVV10": 18.1, "r²SCAN": 18.5, "PBEsol": 19.0, "LDA": 18.1, "HSE06": 17.9}, {"member": "HfO2", "r²SCAN+rVV10": 17.0, "r²SCAN": 17.4, "PBEsol": 18.0, "LDA": 17.1, "HSE06": 16.8}, {"member": "ZrO2", "r²SCAN+rVV10": 19.3, "r²SCAN": 19.8, "PBEsol": 20.2, "LDA": 19.0, "HSE06": 19.0}], "agreement": {"margin": 0.2, "all methods": {"on_each_member's_sign": {"agree": 3, "disagree": 0}, "on_each_pair's_order": {"agree": 3, "disagree": 0}}, "r²SCAN against r²SCAN+rVV10": {"on_each_member's_sign": {"agree": 3, "disagree": 0}, "on_each_pair's_order": {"agree": 3, "disagree": 0}, "mean_difference": 0.433, "mean_absolute_difference_as_percent_of_the_mean_size": 2.4, "mean_absolute_difference_in_changes_between_members_as_percent_of_their_mean_size": 4.3}, "PBEsol against r²SCAN+rVV10": {"on_each_member's_sign": {"agree": 3, "disagree": 0}, "on_each_pair's_order": {"agree": 3, "disagree": 0}, "mean_difference": 0.933, "mean_absolute_difference_as_percent_of_the_mean_size": 5.1, "mean_absolute_difference_in_changes_between_members_as_percent_of_their_mean_size": 4.3}, "LDA against r²SCAN+rVV10": {"on_each_member's_sign": {"agree": 3, "disagree": 0}, "on_each_pair's_order": {"agree": 3, "disagree": 0}, "mean_difference": -0.0667, "mean_absolute_difference_as_percent_of_the_mean_size": 0.7, "mean_absolute_difference_in_changes_between_members_as_percent_of_their_mean_size": 17.4}, "HSE06 against r²SCAN+rVV10": {"on_each_member's_sign": {"agree": 3, "disagree": 0}, "on_each_pair's_order": {"agree": 3, "disagree": 0}, "mean_difference": -0.233, "mean_absolute_difference_as_percent_of_the_mean_size": 1.3, "mean_absolute_difference_in_changes_between_members_as_percent_of_their_mean_size": 4.3}}}]}